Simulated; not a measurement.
{"formula": "Ag3Bi3GeS8", "space_group": "R-3m", "property": "Bader charges", "method": {"name": "r²SCAN, with Bader's analysis of the density", "program": "our DFT code", "known_error": "In our tests on over 100 crystals, our DFT code's and VASP's mean charges of an element differed by 0.01 e in the median, and by about 0.3 e at most, in perchlorates, where our DFT code's match a calculation with all the electrons."}, "notes": ["Sites are numbered by element in the order of the structure's list, and are given only where an element's atoms differ by 0.05 e or more.", "A Bader charge is not an oxidation state: in a salt it's usually smaller, and in an alloy it also counts how the atoms share the space.", "Our own script averages the atoms' charges, and gives any maximum of the density on a bond between two like atoms of a non-metal or metalloid to those atoms.", "The values leave out spin–orbit coupling.", "The remaining notes are on the crystal's structure and ground state.", "r²SCAN puts Cu's and Ag's filled d levels too high, so such a compound's gap is typically 0.6 to 1.1 eV too narrow, and can close."], "structure": {"cell": {"a": 7.911, "c": 19.024}, "sites": [["Ag", "9d", 0.5, 0, 0.5], ["Bi", "9e", 0.5, 0, 0], ["Ge", "3a", 0, 0, 0], ["S", "6c", 0, 0, 0.2478], ["S", "18h", 0.1448, 0.8552, 0.0768]], "relaxed_in": "r²SCAN", "starting_structure": "a calculated one from the Alexandria database"}, "values": {"mean_charges_e": {"Ag": 0.51, "Bi": 1.31, "Ge": 1.4, "S": -0.86}, "charges_of_unlike_sites_e": {"S1": -0.91, "S2": -0.84}, "mean_basin_volumes_Å3": {"Ag": 18.9, "Bi": 22.5, "Ge": 11.5, "S": 25.4}}, "ground_state": {"method": "r²SCAN", "program": "our DFT code", "energy_above_hull_meV_per_atom": 74, "magnetic_order": "none"}, "run_times": {"this_property": ["Our DFT code, r²SCAN single point with Bader charges (15 atoms, 5×5×5 k-mesh): 21 s on 4 vCPUs (AMD EPYC)."]}}